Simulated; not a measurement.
{"formula": "NaAg3HfSe4", "space_group": "P-43m", "property": "band gap", "method": {"name": "HSE06, without phonons or spin–orbit coupling, but for the values that name the coupling", "program": "dft", "known_error": "In our tests on nine compounds of Cu with an early transition metal, HSE06 was usually too wide, by 0.3 eV on average, and in two such oxides of Ag it was within 0.25."}, "notes": ["The change that spin–orbit coupling makes to the gap is from HSE06 made self-consistent with it."], "structure": {"cell": {"a": 6.258}, "sites": [["Na", "1a", 0, 0, 0], ["Ag", "3c", 0, 0.5, 0.5], ["Hf", "1b", 0.5, 0.5, 0.5], ["Se", "4e", 0.2659, 0.2659, 0.2659]], "relaxed_in": "r²SCAN+rVV10", "starting_structure": "a calculated one from the Open Quantum Materials Database"}, "values": {"band_gap_eV": 2.14, "gap_type": "indirect", "valence_top_at": "R", "conduction_bottom_at": "Γ", "least_direct_gap_eV": 2.63, "least_direct_gap_at": "Γ", "band_gap_with_spin_orbit_eV": 2.1, "least_direct_gap_with_spin_orbit_eV": 2.6}, "ground_state": {"method": "r²SCAN+rVV10", "program": "dft", "energy_above_hull_meV_per_atom": 71, "band_gap_eV": 1.51, "band_gap_with_spin_orbit_eV": 1.49, "magnetic_order": "none"}, "run_times": {"this_property": ["HSE06 single point with band energies, 2 runs (9 atoms, bands at 1 k-point): 19 s (3×3×3 k-mesh) and 23 s (54 k-points) on 16 vCPUs (AMD EPYC).", "HSE06+SOC single point with band energies (9 atoms, 3×3×3 k-mesh, bands at 1 k-point): 50 s on 32 vCPUs (AMD EPYC).", "Together these used 38 vCPU-minutes."]}}